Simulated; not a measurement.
{"formula": "CoPtO2", "space_group": "R-3m", "property": "surface energy and work function", "of": {"face": "(0 0 0 1)", "terminations": ["Pt, with O at 2.00 Å beneath it as cut", "O, with Co at 0.97 Å beneath it as cut"]}, "method": {"name": "r²SCAN+U (U = 2.3 eV on Co) on a slab", "program": "dft", "known_error": "In our r²SCAN tests, work functions were 0.2 eV too low on average and up to 0.7 (37 faces of 16 crystals), and five elements' mean surface energies within 21% of measurement; compounds' are untested. No slab in those tests had a U."}, "notes": ["The surface stress is rough: in our test on one face of a metal, it went from 0.8 to 1.9 N/m with the mesh and the thickness.", "The cut breaks 14.5 Pt–O (2.00 Å) bonds per nm², for the two new faces together.", "The slab's two sides differ, so its energy and stress are their means, and any pair of numbers is in the order of the terminations.", "With a U, the d or f electrons at a face may have several states, and no other was sought.", "The slab is bare and stoichiometric. A learned potential (PET-OMat) chose its cut and starting positions, from which r²SCAN+U relaxed it, with its middle held. A reconstruction may have been missed, and no other thickness was tried.", "The values leave out spin–orbit coupling."], "caution": "The crystal's structure or ground state is in some doubt; see the notes after the results.", "values": {"mean_surface_energy_J_per_m2": 2.92, "work_function_eV": [5.2, 8.44], "mean_tensile_surface_stress_averaged_over_directions_N_per_m": 3.5, "outer_atoms_move_out_from_slab_middle_A": [{"Pt": 0.06}, {"O": -0.04}]}, "structure": {"cell": {"a": 2.825, "c": 17.808}, "sites": [["Co", "3a", 0, 0, 0], ["Pt", "3b", 0, 0, 0.5], ["O", "6c", 0, 0, 0.3879]], "relaxed_in": "r²SCAN+U (U = 2.3 eV on Co)", "starting_structure": "a calculated one from the Materials Project", "slab": {"atoms": 12, "thickness_A": 17.8, "surface_cell": {"a": 2.83, "b": 2.83, "gamma": 120.0}}}, "ground_state": {"method": "r²SCAN+U", "program": "dft", "energy_above_hull_meV_per_atom": 0, "magnetic_order": "none"}, "notes_on_the_results": {"notes": ["The remaining notes are on the crystal's structure and ground state.", "The crystal comes out as a metal with its U, which suits insulators: a U favours moments, and an order of charges or orbitals that would open a gap can be missed."]}, "run_times": {"this_property": ["The learned potential PET-OMat, first guess at the structure, which DFT may not use (4 atoms): 8 s on 4 vCPUs (AMD EPYC).", "The learned potential PET-OMat, screening and relaxations of candidate slabs, 3 runs (at most 112 atoms): from 23 s (1 face) to 2.7 min (12 faces) on 16 vCPUs, summing to 3.7 min.", "r²SCAN+U relaxation in a fixed cell, 3 runs (cell with vacuum): from 73 s (12 atoms, 169 k-points, 4 steps) to 8.0 min (48 atoms, 42 k-points, 7 steps) on 16 vCPUs (AMD EPYC), summing to 14 min.", "r²SCAN+U single point, 3 runs: from 75 s (8 atoms, 2,430 k-points) to 14 min (48 atoms, 90 k-points, cell with vacuum) on 16 vCPUs (AMD EPYC), summing to 18 min.", "r²SCAN+U single point, 3 runs: from 62 s (4 atoms, 4,400 k-points) to 2.2 min (4 atoms, 5,040 k-points) on 4 vCPUs (AMD EPYC), summing to 5.0 min.", "Together these used 9.8 vCPU-hours.", "These runs were for 3 cuts of its faces together."]}}